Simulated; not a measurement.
{"formula": "KO2", "space_group": "I4/mmm", "property": "relaxed structure and ground state", "method": {"name": "revPBE", "program": "dft", "in_general": "The crystal is relaxed with density functional theory in a plane-wave PAW code, using revPBE, a GGA functional, with spin. DFT starts from a learned potential's guess (PET-MAD or PET-OMat) where that lies near the starting structure, and from the starting structure too where the guess goes far. A few collinear magnetic orders are tried wherever a moment survives, and the relaxation keeps the starting symmetry unless such an order lowers it. All this is at 0 K, for perfectly ordered crystals, without zero-point energy, spin–orbit coupling, a Hubbard U or long-range dispersion forces.", "caveats": ["The ground state's runs didn't search the filling of the open d or f shell, so a state of lower energy, perhaps with a gap, may have been missed."]}, "values": {"volume_Å3_per_atom": 19.46, "density_g_per_cm3": 2.02, "formation_energy_eV_per_atom": -0.761, "band_gap_eV": 0.0, "magnetic_order": "ferromagnetic", "net_spin_moment_μB_per_formula_unit": 1.0, "largest_atomic_spin_moment_μB": 0.32}, "structure": {"cell": {"a": 4.088, "c": 6.989}, "sites": [["K", "2a", 0, 0, 0], ["O", "4e", 0, 0, 0.4032]], "relaxed_in": "revPBE", "starting_structure": "a measured one from the Crystallography Open Database", "before_relaxation": {"space_group": "I4/mmm", "cell": {"a": 4.033, "c": 6.699}, "sites": [["K", "2a", 0, 0, 0], ["O", "4e", 0, 0, 0.4045]]}}, "measured": ["Measured at an unlisted temperature: a = 4.033 Å and c = 6.699 Å (Abrahams and Kalnajs, Acta Crystallographica 8, 503, 1955; COD 2310803). The relaxed volume is 7.2% larger. In the measured cell, the relaxed fractional coordinates put every atom within 0.01 Å of its measured place."], "notes_on_the_results": {"notes": ["Relaxed KO₂: space group I4/mmm, 3 atoms in the primitive cell, 19.46 Å³ per atom, 2.02 g/cm³", "Neighbours: K has 10 O (2 at 2.82 and 8 at 2.97 Å). O has 1 O at 1.35 Å and 5 K (1 at 2.82 and 4 at 2.97 Å).", "Formation energy: −0.761 eV per atom, from bcc K (space group Im-3m) and O₂ molecules.", "Magnetism: ferromagnetic, with a net moment of 1.00 μB per formula unit (μ₀M = 0.200 T). The moments within atomic spheres, whose radii are about 0.4 of each atom's shortest bond and so grow with it, are O 0.32 μB.", "This is the lowest state found from six collinear starts. On the structure relaxed from parallel spins, rougher runs with fewer k-points give the states these energies in meV per O, by the share of O–O pairs that are opposed: parallel, 0; half at 3.60 Å, half at 4.09 Å and 3/5 at 5.64 Å, +16.2; half at 3.60 Å, all at 4.09 Å and 2/5 at 5.64 Å, +29; all at 3.60 Å, none at 4.09 Å and 4/5 at 5.64 Å, +37. With each relaxed and with the full k-points, the best other state lies 13.7 meV per O higher. The list leaves out further states, from +56 up.", "Band gap (revPBE): none, so it is a metal. The density of states at the Fermi level, averaged over about 0.1 eV, is 1.04 per eV per atom. Its spin polarisation is 100%, in favour of the minority spin. It is a half-metal: the majority spin has a gap of 4.54 eV, with the Fermi level 0.77 eV above the gap's lower edge. But its O₂ or O₃ groups have unpaired electrons, which revPBE spreads into a band. The superoxides of K, Rb and Cs are really insulators (Kováčik et al., 2012, arXiv:1206.1423), and this crystal may well be one too."]}, "run_times": {"this_calculation": ["revPBE single point, 9 runs: from 2 s (3 atoms, 7×7×7 k-mesh, light settings) to 7 s (3 atoms, 432 k-points, spin-polarised, light settings) on 4 vCPUs, summing to 37 s.", "revPBE single point, 2 runs (spin-polarised): 8 s (12 atoms, 128 k-points, light settings) and 12 s (6 atoms, 2,048 k-points) on 16 vCPUs (AMD EPYC).", "revPBE relaxation, 2 runs (3 atoms, spin-polarised): 3 s (9×9×9 k-mesh, 2 steps) and 6 s (800 k-points, 7 steps) on 4 vCPUs (AMD EPYC).", "revPBE relaxation, 3 runs (spin-polarised): from 9 s (3 atoms, 3,888 k-points, 5 steps) to 9 s (3 atoms, 16×16×16 k-mesh, 4 steps) on 16 vCPUs, summing to 27 s.", "revPBE single point with band energies, 2 runs (3 atoms, 16×16×16 k-mesh, spin-polarised): 18 s (bands at 22 k-points) and 22 s (bands at 301 k-points) on 4 vCPUs (Intel Xeon).", "Together these used 18 vCPU-minutes."]}}